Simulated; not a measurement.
{"formula": "Zr6IrAl2", "space_group": "P-62m", "property": "electric field gradients and quadrupole couplings", "method": {"name": "r²SCAN", "program": "dft", "known_error": "These runs use's own PAW data, which differ from the ground state's."}, "notes": ["The gradients are for atoms at rest. Vzz is the tensor's principal value of largest size. A coupling is the size of eQVzz/h, for the isotope's tabulated quadrupole moment Q (Stone, IAEA, INDC(NDS)-0833, 2021). A site's number counts its element's sites in the structure's order.", "Spin–orbit coupling is left out, which can move the gradients at and beside Ir. In our tests it moved some heavy elements' by next to nothing, and Bi's in Bi₂Se₃ by over half."], "caution": "Some of these results are doubtful; see the notes after them.", "structure": {"cell": {"a": 8.002, "c": 3.387}, "sites": [["Zr", "3f", 0.4009, 0, 0], ["Zr", "3g", 0.7401, 0, 0.5], ["Ir", "1a", 0, 0, 0], ["Al", "2d", "1/3", "2/3", 0.5]], "relaxed_in": "r²SCAN", "starting_structure": "a guess, made by putting other elements into another crystal's structure, and relaxing or resizing it with learned potentials"}, "values": {"sites": {"Zr1": {"Vzz_1e21_V_per_m2": -8.71, "asymmetry": 0.11, "isotope": "91Zr", "quadrupole_coupling_size_MHz": 37.1, "highest_NQR_line_MHz": 11.1}, "Zr2": {"Vzz_1e21_V_per_m2": -2.37, "asymmetry": 0.48, "isotope": "91Zr", "quadrupole_coupling_size_MHz": 10.1, "highest_NQR_line_MHz": 2.91}, "Ir": {"Vzz_1e21_V_per_m2": 47.4, "asymmetry": 0.0, "Vzz_axis": "along c", "isotope": "191Ir", "quadrupole_coupling_size_MHz": 935, "highest_NQR_line_MHz": 468}, "Al": {"Vzz_1e21_V_per_m2": 3.4, "asymmetry": 0.0, "isotope": "27Al", "quadrupole_coupling_size_MHz": 12.0, "highest_NQR_line_MHz": 3.61}}}, "ground_state": {"method": "r²SCAN", "program": "dft", "energy_above_hull_meV_per_atom": 20, "magnetic_order": "none"}, "notes_on_the_results": {"notes": ["By Löwdin's projections in the DFT code, Ir's d orbitals hold 7.95 electrons, and dxy + dx²−y² − (dxz + dyz)/2 − dz² is −0.03, with z along the axis of Vzz. These counts move charge from anions to cations, so they compare only between sites with like neighbours, and to about 0.03 electron. A positive imbalance makes Vzz more positive, but uneven p orbitals, which aren't counted, often outweigh it.", "The gradient at Ir is less sure than the known error says.", "At Zr1, Zr2 and Al, a coarser mesh of k-points may change the gradient by up to a quarter, or by 0.04 × 10²¹ V/m² where it is small."]}, "run_times": {"this_property": ["r²SCAN single point with electric field gradients (9 atoms, 2,400 k-points): 2.5 min on 4 vCPUs (Intel Xeon).", "r²SCAN single point with electric field gradients on a coarser k-mesh as a check (9 atoms, 1,216 k-points): 53 s on 4 vCPUs (Intel Xeon).", "r²SCAN single point (9 atoms, 735 k-points): 30 s on 4 vCPUs (AMD EPYC).", "Together these used 15 vCPU-minutes."]}}